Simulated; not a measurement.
{"material": "amorphous Hf₆₅Nb₃₅ oxide", "nominal_atomic_percent": {"Hf": 20.47, "Nb": 11.02, "O": 68.5}, "how_its_cells_were_made": "The learned potential PET-MAD-S 1.6 cooled 6 melts of about 100 atoms (starting temperature 4000 to 4500 K) at 89 to 98 K/ps, with its pressure corrected to DFT's, to 45% of their starting temperature, and then to 300 K in a few ps. VASP, in r²SCAN+rVV10 without spin, then relaxed each glass's atoms and volume at 0 K. Springs kept the hot anions from pairing. So fast a quench leaves more disorder than a real glass has, and the composition may really crystallise or unmix.", "cell": "Number 4 of 6. One cell's values scatter about the glass's.", "atoms_in_the_cell": {"Hf": 21, "Nb": 10, "O": 67}, "structure": {"method": "A learned potential's quench, last relaxed in r²SCAN+rVV10 by our DFT code.", "cubic_cell_side_angstrom": 10.613, "positions_angstrom": {"Hf": [[2.24, 0.5, 4.7], [1.02, 8.23, 4.19], [4.09, 4.17, 9.72], [8.96, 5.38, 1.23], [5.59, 3.64, 1.95], [2.52, 1.74, 1.0], [8.27, 8.71, 0.96], [5.39, 10.29, 10.38], [1.72, 5.27, 1.66], [7.13, 6.01, 3.69], [10.42, 3.14, 10.14], [5.72, 0.27, 7.0], [6.79, 7.88, 6.35], [7.3, 5.87, 9.0], [9.13, 9.46, 7.74], [1.1, 6.6, 9.1], [7.32, 2.6, 9.3], [4.23, 8.61, 4.38], [5.9, 1.35, 4.09], [0.13, 3.05, 3.23], [2.37, 5.27, 5.17]], "Nb": [[5.72, 4.23, 6.37], [2.6, 2.4, 7.62], [10.11, 2.05, 6.74], [9.76, 6.65, 6.57], [8.53, 1.11, 1.62], [4.98, 7.07, 0.89], [2.54, 8.58, 1.4], [0.37, 10.13, 10.08], [3.08, 9.19, 7.64], [9.01, 10.04, 4.34]], "O": [[2.14, 3.84, 6.52], [6.12, 1.09, 8.82], [4.29, 5.02, 5.56], [4.31, 3.46, 7.78], [10.17, 3.15, 5.2], [9.31, 9.04, 9.76], [10.37, 5.5, 7.89], [0.23, 5.46, 0.1], [8.24, 7.24, 7.85], [0.09, 8.05, 7.58], [9.23, 0.47, 6.2], [4.32, 0.13, 4.27], [1.95, 10.11, 8.73], [8.82, 1.76, 10.32], [2.43, 5.14, 9.31], [1.98, 4.37, 3.51], [1.33, 7.3, 2.34], [2.41, 9.43, 3.24], [6.05, 7.55, 4.44], [2.95, 7.09, 4.5], [4.7, 2.8, 3.48], [5.39, 5.81, 2.28], [8.76, 2.64, 7.82], [8.29, 6.25, 5.39], [4.38, 0.89, 0.92], [9.81, 10.24, 1.17], [0.73, 1.38, 10.57], [1.2, 3.38, 1.11], [6.04, 6.21, 7.17], [8.82, 8.6, 5.85], [8.27, 6.82, 10.52], [9.46, 2.91, 1.63], [3.63, 3.88, 1.12], [7.29, 10.59, 0.46], [6.8, 4.12, 8.06], [3.93, 8.7, 0.03], [7.86, 9.98, 2.75], [8.2, 7.02, 2.32], [7.46, 4.52, 2.25], [4.97, 8.92, 6.32], [1.74, 1.67, 3.07], [3.66, 0.9, 6.87], [10.27, 0.32, 8.47], [5.44, 5.91, 9.96], [6.3, 8.4, 0.41], [9.41, 1.23, 3.44], [7.12, 9.51, 7.68], [2.49, 9.26, 5.74], [0.61, 6.49, 5.32], [4.65, 9.8, 8.55], [0.68, 2.76, 8.32], [1.96, 10.3, 0.88], [1.12, 8.22, 10.43], [1.37, 1.41, 6.29], [4.38, 8.27, 2.37], [8.5, 4.34, 10.02], [6.94, 10.48, 5.15], [10.39, 5.04, 2.65], [9.77, 8.51, 3.51], [3.11, 6.56, 0.8], [2.99, 2.36, 9.58], [2.68, 7.46, 8.03], [6.73, 4.33, 4.83], [5.91, 2.15, 6.0], [6.87, 1.91, 2.36], [5.89, 3.31, 10.57], [0.43, 10.16, 4.67]]}}, "density": {"method": "The volume that VASP's r²SCAN+rVV10 gave after the learned potential's quench.", "known_error": "It was 4% from the measured density (root mean square) in 45 oxide glasses and dense films.", "g_per_cm3": 7.99}, "thermal_conductivity": {"method": "Calculated by the harmonic theory of Allen and Feldman, in r²SCAN+rVV10 without spin, by our plane-wave PAW DFT code. That relaxed the cell's atoms again at its volume, to 0.003 eV/Å, and found its force constants by perturbation theory, at 500 eV and Γ. They were interpolated to 4×4×4 wavevectors, with the long-ranged forces of the Born charges. A mode's diffusivity sums its couplings to the others by the heat flux, and we gave that sum's delta function a Gaussian's standard deviation of 1.2 meV, which is four spacings of the lower half of the modes. The modes have Bose–Einstein statistics, and the structure is frozen at every temperature. Anharmonicity, the long free paths of sound waves, any electrons' heat and a film's interfaces are left out.", "known_error": "It usually reads low, and it failed its check on films. For about 55 bulk oxide glasses at room temperature, it gave a median 0.8 of the measured value, and 0.65 to 1.1 for eight in ten. About a quarter of those were measured as diffusivities, which we multiplied by our own heat capacities. For 19 oxide and nitride films the median was 0.8 too, but that range was 0.5 to 1.6, and it predicted the changes between one laboratory's films no better than assuming none. In–Zn and In–Ga–Zn oxides read 0.45 to 0.75, and no oxide of Hf or Zr could be checked. Other temperatures are nearly unchecked, and the cold values can be much lower still, as Si₃N₄'s was at 100 K.", "at_300_k_w_per_m_k": 0.891, "along_x_y_and_z_at_300_k_w_per_m_k": [0.922, 0.867, 0.884], "by_temperature_w_per_m_k": {"100 K": 0.419, "150 K": 0.591, "200 K": 0.723, "250 K": 0.82, "300 K": 0.891, "400 K": 0.98, "500 K": 1.03, "600 K": 1.06}}, "dielectric_response": {"method": "Perturbation theory in r²SCAN+rVV10 by our DFT code, on a shifted 2×2×2 mesh, with the ions' part from the harmonic modes at Γ. One soft mode can dominate that part in a cell.", "known_error": "These weren't themselves checked against measurements. In 356 oxide cells both constants were a median 2% above those of a method in VASP, whose static constant erred by about 25% against measured oxides. That one was 1.6 to 1.8 times too high for five of nine films with much La or Zr, and only 0.4 to 0.6 of the four highest measured constants, those of Nb₂O₅, SrTa₂O₆, LaLuO₃ and a bismuth borate.", "electronic_dielectric_constant": 4.8, "static_dielectric_constant": 22.1, "mean_born_charges_e": {"Hf": 5.24, "Nb": 6.01, "O": -2.54}}, "run_times": ["r²SCAN+rVV10 relaxation, perturbation theory with a field and Allen–Feldman sums in our DFT code (98 atoms): 877 s on 16 vCPUs (AMD EPYC)."]}